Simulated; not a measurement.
{"fragment": "SiCl3N(C(CH3)(NCH(CH3)2))(CH(CH3)2)", "formula": "SiC8H17N2Cl3", "face": "NiSi₂(111)", "about": "Part of a network of reactions for the thermal atomic layer deposition of NiSi2 on itself. The slab was cut from the crystal at rev-vdW-DF2's lattice (a = 5.437 Å), and is 10.9 Å thick, with its lowest 50% of atoms held and Si outermost. In rev-vdW-DF2 it had the lowest surface energy of 18 endings of 9 low-index faces that aren't polar, each in its smallest cell, at chemical potentials midway between those of the film's equilibria with its two neighbouring solids. In rev-vdW-DF2's tests of this slab with Cl, CO and an adatom, a finer k-mesh than the energies' moved an energy of adsorption by up to 0.02 eV (2.5%), a wider cell (where the site was the same) by 0.009 eV (1.1%), and more held layers by 0.01 eV (1.2%), where the percentages are of those energies' mean size.", "method": "Plane-wave PAW DFT. rev-vdW-DF2 made the structures and vibrations, from starts that learned potentials proposed, and r²SCAN+rVV10, optB88-vdW and RPBE are single points on those structures. optB88-vdW is close kin to rev-vdW-DF2, so their agreement shows little, and RPBE has no dispersion, so it binds large fragments too weakly. A star marks what is adsorbed. Each fragment is alone in its cell on a clean face, where a film that grows is crowded and rough. Energies are electronic, with no zero-point energy unless they say so. The slab is Ni48Si96, with its lowest 72 atoms held, in a cell of 1.54 nm² by 30 Å, with a dipole correction. Its k-mesh is 2×2 shifted for structures and 2×2 shifted for energies, which are extrapolated from a Gaussian smearing of 0.2 eV. Each energy had a search for lower electronic states. rev-vdW-DF2's also tested for a magnet, and the other methods have spin only where it found one. Free molecules and solids were relaxed in rev-vdW-DF2 too, in cells and meshes of their own, and each method has one cutoff for them and the slab. Atoms count as bonded within 1.22 times the sum of their covalent radii plus 0.1 Å, and hollows of different stacking aren't told apart. Wavenumbers are with the slab held still, so by the reduced mass the stretch of a bond to one of its atoms is too low, by up to about half where that atom is much the lighter.", "search": "The learned potential PET-MAD relaxed 112 starts, which were made by bringing the free molecule down onto the face, so a form that lies behind a barrier isn't among them. It then tried 96 changes to the lowest. Another learned potential relaxed 144 more starts. DFT relaxed 4 of the proposed structures.", "known_errors": ["Against 9 binding energies of H, O and small molecules on Ru, Rh and Ir, derived from measurements, the mean absolute error was 0.33 eV (29% of the mean size) in rev-vdW-DF2, 0.49 (43%) in r²SCAN+rVV10, 0.33 (29%) in optB88-vdW and 0.29 (25%) in RPBE. In rev-vdW-DF2, all of them were too strong. RPBE's error is mostly that of NH₃ and two alkanes, which it binds too weakly or not at all. In rev-vdW-DF2, 7 differences between them of over 0.2 eV (0.61 on average) were 25% off, and 100% had the right sign. So rev-vdW-DF2 missed our pass mark (0.2 eV and 25%, with differences under 50% off and 85% right in sign). Trends between faces are barely tested. No measured case had a halogen, a precursor or a large ligand, or was on Mo or a compound.", "A random 75 early fragments were searched again, about three times as hard and from another seed. In rev-vdW-DF2 that found a state over 0.1 eV lower (3% of a mean formation energy) in 6 of them, by at most 0.8 eV. The larger ones among them had had about 50 to 65 starts on PET-MAD, where later ones have 112."], "in_rev-vdW-DF2": {"bonded": "no bond to the slab", "bonds_to_the_slab_Å": "none, and the nearest contact is 2.93 Å", "own_bonds_Å": {"C1–C5": 1.51, "C5–N6": 1.28, "N6–C7": 1.46, "C7–C9": 1.53, "C7–C13": 1.53, "C5–N17": 1.41, "N17–C18": 1.51, "C18–C20": 1.53, "C18–C24": 1.53, "N17–Si28": 1.72, "Si28–Cl29": 2.06, "Si28–Cl30": 2.05, "Si28–Cl31": 2.06}, "bader_charge_e": -0.08, "bader_charges_e": {"C1": -0.0, "C5": 1.03, "N6": -1.12, "C7": 0.37, "C9": 0.02, "C13": 0.03, "N17": -1.47, "C18": 0.31, "C20": 0.02, "C24": 0.03, "Si28": 2.91, "Cl29": -0.75, "Cl30": -0.74, "Cl31": -0.73}, "work_function_eV": {"clean": 4.74, "with_it": 4.62}, "largest_move_of_a_slab_atom_Å": 0.02, "wavenumbers_cm-1": "16 22 30 32 37 40 50 63 87 98 110 118 130 135 167 171 179 198 207 220 228 239 249 256 288 301 320 390 412 426 443 483 499 536 546 560 568 693 802 834 892 899 900 927 927 933 989 1006 1040 1104 1109 1118 1142 1151 1176 1241 1283 1287 1319 1333 1339 1352 1358 1360 1414 1418 1422 1423 1429 1430 1434 1441 1443 1453 1465 1623 2835 2914 2926 2935 2937 2950 2955 2989 2993 3003 3008 3009 3012 3015 3048 3052 3065", "poses_and_their_eV_above_it_on_the_structures_mesh": [["no bond to the slab", 0.0], ["no bond to the slab", 0.02]]}, "run_times": ["a search for a fragment's poses with the learned potential PET-MAD (175 atoms): 1,316 s on 16 vCPUs (AMD EPYC).", "relaxations with a learned potential, and not DFT (175 atoms): 42 s on one shared H100.", "rev-vdW-DF2 relaxation of a slab, 5 runs (144 to 175 atoms): 56 to 729 s each on 16 vCPUs (AMD EPYC, Intel Xeon).", "rev-vdW-DF2 single point on a slab, with a search for lower electronic states, 3 runs (144 to 175 atoms): 43 to 587 s each on 16 vCPUs (AMD EPYC).", "r²SCAN+rVV10 single point on a slab, with a search for lower electronic states, 2 runs (144 to 175 atoms): 229 to 1,365 s each on 16 vCPUs (AMD EPYC, Intel Xeon).", "optB88-vdW single point on a slab, with a search for lower electronic states, 2 runs (144 to 175 atoms): 49 to 208 s each on 16 vCPUs (AMD EPYC, Intel Xeon).", "RPBE single point on a slab, with a search for lower electronic states, 2 runs (144 to 175 atoms): 35 to 52 s each on 16 vCPUs (AMD EPYC).", "rev-vdW-DF2 force constants of an adsorbate by finite differences in the DFT code, 6 runs (175 atoms): 803 to 3,095 s each on 16 vCPUs (AMD EPYC, Intel Xeon)."]}